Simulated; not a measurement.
{"formula": "La6Sb5P", "space_group": "C2/m", "property": "relaxed structure and formation energy", "method": {"name": "r²SCAN+rVV10", "program": "dft"}, "notes": ["A learned potential took the relaxation's first steps, and DFT finished it. No distortion of lower symmetry was looked for, except any that an order of spins or orbitals brings, so the crystal may be unstable against one.", "The values with spin–orbit coupling rest on a further run, with no atom moved. All the others leave it out.", "The hull is built from a list of measured and predicted phases of these elements, in the same method. Most of those were relaxed by a learned potential and then loosely by DFT, which in a few left the potential's cell as it was.", "The states at the Fermi level are averaged over about 0.1 eV.", "A label such as La1 counts that element's sites, in the structure's order.", "Our list of phases has no other structure of this formula, so none was compared."], "values": {"formation_energy_eV_per_atom": -1.546, "energy_above_hull_meV_per_atom": 23, "cohesive_energy_eV_per_atom": 5.12, "band_gap_eV": 0.0, "states_at_fermi_level_per_eV_per_atom": 0.07, "unenhanced_sommerfeld_coefficient_mJ_per_K2_per_mol_of_atoms": 0.17, "density_g_per_cm3": 6.07, "volume_Å3_per_atom": 33.58, "magnetic_order": "none", "formation_energy_with_spin_orbit_eV_per_atom": -1.552, "band_gap_with_spin_orbit_eV": 0.0, "states_at_fermi_level_with_spin_orbit_per_eV_per_atom": 0.1, "dimensions_of_bonding": 3, "is_polar": false, "nearest_neighbours_Å": {"La–P": 3.11, "La–Sb": 3.22}, "neighbours": {"La1": "1 P at 3.12 Å and 5 Sb (2 at 3.24, 2 at 3.25 and 1 at 3.34 Å)", "La2": "1 P at 3.11 Å and 5 Sb (2 at 3.22, 2 at 3.24 and 1 at 3.30 Å)", "Sb1": "6 La (4 at 3.22 and 2 at 3.34 Å) [octahedron, angles 86 to 94°]", "Sb2": "6 La (2 at 3.22, 2 at 3.25 and 2 at 3.30 Å) [octahedron, angles 85 to 93°]", "Sb3": "6 La at 3.24 Å [octahedron, angles 86 to 92°]", "P": "6 La (4 at 3.11 and 2 at 3.12 Å) [PLa₆ octahedron]"}, "lowest_mixture_of_other_formulas": [{"formula": "LaSb", "space_group": "Fm-3m", "share_of_atoms": 0.833, "formation_energy_eV_per_atom": -1.52, "structure_is_from": "the Materials Project"}, {"formula": "LaP", "space_group": "Fm-3m", "share_of_atoms": 0.167, "formation_energy_eV_per_atom": -1.819, "structure_is_from": "the Materials Project"}], "energy_above_that_mixture_meV_per_atom": 23}, "structure": {"cell": {"a": 7.907, "b": 13.684, "c": 7.9, "beta": 109.49}, "sites": [["La", "4i", 0.2609, 0, 0.7442], ["La", "8j", 0.241, 0.3396, 0.7423], ["Sb", "2a", 0, 0, 0], ["Sb", "4g", 0, 0.3294, 0], ["Sb", "4h", 0, 0.1661, 0.5], ["P", "2d", 0, 0.5, 0.5]], "relaxed_in": "r²SCAN+rVV10", "before_relaxation": {"source": "a calculated one from the Alexandria database", "space_group": "C2/m", "cell": {"a": 7.925, "b": 13.71, "c": 7.914, "beta": 109.52}, "sites": [["La", "4i", 0.2619, 0, 0.7441], ["La", "8j", 0.2404, 0.34, 0.7416], ["Sb", "2a", 0, 0, 0], ["Sb", "4g", 0, 0.3289, 0], ["Sb", "4h", 0, 0.1659, 0.5], ["P", "2d", 0, 0.5, 0.5]]}}, "notes_on_the_results": {"notes": ["The formation energy is relative to double hcp La, rhombohedral Sb and black P (measured enthalpies usually start from red P or else from white P, which lies higher).", "No lower state came from starting with parallel spins.", "It has no gap, as the valence and conduction bands overlap, by at least 0.23 eV.", "With spin–orbit coupling it has no gap, as the valence and conduction bands overlap by at least 0.39 eV. Without it there is none, as they overlap by at least 0.23 eV. The two overlaps come from different k-points, so a change in them needn't all be the coupling's."], "on_the_method": {"known_error": "On compounds with a large volume per atom in our tests, it missed measured formation enthalpies by 0.06 eV per atom and volumes by 1.7% on average. Its competing phases and elements may have used any of our builds. Put on one zero, their energies agreed within 0.13 meV per atom in nine of ten, but about one magnetic run in fifty ended in another state."}}, "run_times": {"relaxation_and_ground_state": ["The learned potential PET-MAD, first guess at the structure, which DFT may not use (12 atoms): 12 s on 4 vCPUs (AMD EPYC).", "r²SCAN+rVV10 single point (12 atoms, 3×3×3 k-mesh, spin-polarised): 33 s on 4 vCPUs (Intel Xeon).", "r²SCAN+rVV10 single point, 4 runs (12 atoms): from 13 s (100 k-points, spin-polarised, light settings) to 28 s (240 k-points) on 16 vCPUs (Intel Xeon), summing to 83 s.", "r²SCAN+rVV10 relaxation (12 atoms, 96 k-points, 5 steps): 23 s on 16 vCPUs (Intel Xeon).", "r²SCAN+rVV10 single point with band energies, 2 runs (12 atoms, 5×5×5 k-mesh): 33 s (bands at 43 k-points) and 34 s (bands at 193 k-points) on 16 vCPUs (Intel Xeon).", "r²SCAN+rVV10 single point with density of states (12 atoms, 60 k-points, 480-point k-mesh for the density of states): 31 s on 16 vCPUs (Intel Xeon).", "r²SCAN+rVV10+SOC single point with density of states (12 atoms, 60 k-points, 480-point k-mesh for the density of states): 94 s on 16 vCPUs (Intel Xeon).", "r²SCAN+rVV10+SOC single point with band energies (12 atoms, 60 k-points, bands at 10 k-points): 44 s on 16 vCPUs (Intel Xeon).", "Together these used 94 vCPU-minutes."]}}